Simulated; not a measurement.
{"formula": "SrLa3Co2Ti2O12", "space_group": "C222", "property": "electric field gradients and quadrupole couplings", "method": {"name": "r²SCAN+U (U = 2.3 eV on Co and 1.4 eV on Ti)", "program": "dft", "known_error": "In our tests on 74 crystals, none a known magnet or with a U, 83 quadrupole couplings lay typically 10% from the measured ones, but small ones can be far off, and in four salts with nearly degenerate d orbitals Fe's Mössbauer splittings were mostly 1.6 to 3 times too large."}, "notes": ["The gradients are for atoms at rest. Vzz is the tensor's principal value of largest size. A coupling is the size of eQVzz/h, for the isotope's tabulated quadrupole moment Q (Stone, IAEA, INDC(NDS)-0833, 2021). A site's number counts its element's sites in the structure's order.", "The gradients are those of the magnetic state, whose order, uneven filling of the orbitals or slight distortion can give a site a gradient or an asymmetry that the structure's symmetry forbids. Where it makes a site's atoms differ, the largest is given. An NQR line leaves out the hyperfine field of that order, which would split it.", "The remaining notes are on the crystal's structure and ground state.", "r²SCAN+U can choose the wrong magnetic order, or give one to a crystal that really has none.", "With a U, an order of the d orbitals can distort a crystal far more than it really does."], "caution": "Some of these results are doubtful; see the notes after them.", "structure": {"cell": {"a": 7.76, "b": 7.782, "c": 7.985}, "sites": [["Sr", "2a", 0, 0, 0], ["La", "2b", 0, 0.5, 0], ["La", "2c", 0.5, 0, 0.5], ["La", "2d", 0, 0, 0.5], ["Co", "4k", 0.25, 0.25, 0.2494], ["Ti", "4k", 0.25, 0.25, 0.7527], ["O", "4k", 0.25, 0.25, 0.5052], ["O", "4k", 0.25, 0.25, 0.9937], ["O", "8l", 0.0039, 0.2046, 0.7426], ["O", "8l", 0.1984, 0.4954, 0.7488]], "relaxed_in": "r²SCAN+U (U = 2.3 eV on Co and 1.4 eV on Ti)", "starting_structure": "a calculated one from the Materials Project"}, "values": {"sites": {"Sr": {"Vzz_1e21_V_per_m2": 6.75, "asymmetry": 0.25, "isotope": "87Sr", "quadrupole_coupling_size_MHz": 49.8, "highest_NQR_line_MHz": 8.25}, "La1": {"Vzz_1e21_V_per_m2": 18.3, "asymmetry": 0.39, "isotope": "139La", "quadrupole_coupling_size_MHz": 91.2, "highest_NQR_line_MHz": 19.2}, "La2": {"Vzz_1e21_V_per_m2": 17.6, "asymmetry": 0.56, "isotope": "139La", "quadrupole_coupling_size_MHz": 87.8, "highest_NQR_line_MHz": 18.2}, "La3": {"Vzz_1e21_V_per_m2": 20.2, "asymmetry": 0.19, "isotope": "139La", "quadrupole_coupling_size_MHz": 101, "highest_NQR_line_MHz": 21.5}, "Co": {"Vzz_1e21_V_per_m2": -11.3, "asymmetry": 0.91, "Vzz_axis": "at 54° to its shortest bond (to O)", "isotope": "59Co", "quadrupole_coupling_size_MHz": 115, "highest_NQR_line_MHz": 22.4}, "Ti": {"Vzz_1e21_V_per_m2": -0.68, "asymmetry": 0.19, "isotope": "49Ti", "quadrupole_coupling_size_MHz": 4.09, "highest_NQR_line_MHz": 0.873}, "O1": {"Vzz_1e21_V_per_m2": 1.5, "asymmetry": 0.62, "isotope": "17O", "quadrupole_coupling_size_MHz": 0.929, "highest_NQR_line_MHz": 0.262}, "O2": {"Vzz_1e21_V_per_m2": -2.43, "asymmetry": 0.41, "isotope": "17O", "quadrupole_coupling_size_MHz": 1.5, "highest_NQR_line_MHz": 0.438}, "O3": {"Vzz_1e21_V_per_m2": 2.14, "asymmetry": 0.36, "isotope": "17O", "quadrupole_coupling_size_MHz": 1.33, "highest_NQR_line_MHz": 0.388}, "O4": {"Vzz_1e21_V_per_m2": 1.91, "asymmetry": 0.59, "isotope": "17O", "quadrupole_coupling_size_MHz": 1.18, "highest_NQR_line_MHz": 0.334}}}, "ground_state": {"method": "r²SCAN+U", "program": "dft", "energy_above_hull_meV_per_atom": 44, "magnetic_order": "antiferromagnetic", "kind_of_order_is_decided_in_this_method": false}, "notes_on_the_results": {"notes": ["By Löwdin's projections, Co's d orbitals hold 7.04 electrons, and dxy + dx²−y² − (dxz + dyz)/2 − dz² is −0.39, with z along the axis of Vzz. These counts move charge from anions to cations, so they compare only between sites with like neighbours, and to about 0.03 electron. A positive imbalance makes Vzz more positive, but uneven p orbitals, which aren't counted, often outweigh it.", "At Sr, La1, La2, La3, Ti, O1, O2, O3 and O4, a coarser mesh of k-points may change the gradient by up to a quarter, or by 0.04 × 10²¹ V/m² where it is small.", "Where the asymmetry is near 1, Vzz's sign and axis say little.", "The remaining notes are on the crystal's structure and ground state.", "The crystal's relaxation began in space group P-4m2 with 20 atoms in the primitive cell, and didn't keep that symmetry.", "The electrons with a U may settle in several states, and this is the lowest that a search found in this cell.", "The ground state's Fermi level lies about 0.2 eV below a gap of about 1.5 eV, with 2 holes between them for every 40 atoms. A functional without exact exchange, or a high symmetry, can spread out a carrier that the real crystal traps.", "The crystal comes out as a metal with its U, which suits insulators: a U favours moments, and an order of charges or orbitals that would open a gap can be missed."]}, "run_times": {"this_property": ["r²SCAN+U single point with electric field gradients, 2 runs (40 atoms, spin-polarised): 1.8 min (128 k-points) and 2.2 min (200 k-points) on 16 vCPUs (AMD EPYC).", "r²SCAN+U single point (40 atoms, 196 k-points, spin-polarised): 2.8 min on 16 vCPUs (AMD EPYC).", "Together these used 1.8 vCPU-hours."]}}